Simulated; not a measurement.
{"formula": "W2N3", "space_group": "Cm", "property": "plasma frequency and Fermi velocity", "method": {"name": "r²SCAN", "program": "The DFT code and BoltzTraP2 26.3.1", "known_error": "In our tests on 28 metals, its plasma frequencies missed the measured ones by 13% in the median and were mostly too high, most of all in the magnets Fe and FeSn, at 1.7 and 2.6 times the measured."}, "notes": ["BoltzTraP2 interpolated the bands from 4227 irreducible k-points. The sums over the Fermi surface are at 300 K, without spin–orbit coupling. The plasma frequency is Drude's, unscreened. All electrons are taken to have one mean free path λ, which isn't calculated. Correlations that make electrons heavier are left out."], "caution": "Some of these results are doubtful; see the notes after them.", "structure": {"cell": {"a": 4.991, "b": 8.591, "c": 5.342, "beta": 108.34}, "sites": [["W", "2a", 0, 0, 0], ["W", "2a", 0.1854, 0, 0.5372], ["W", "4b", 0.015, 0.3315, 0.0245], ["N", "2a", 0.5833, 0, 0.7657], ["N", "2a", 0.7736, 0, 0.268], ["N", "4b", 0.0989, 0.1665, 0.763], ["N", "4b", 0.2547, 0.1581, 0.2658]], "relaxed_in": "r²SCAN", "starting_structure": "a calculated one from the Materials Project"}, "values": {"plasma_frequency_eV": 0.92, "rms_fermi_velocity_1e5_m_per_s": 3.81, "resistivity_times_mean_free_path_1e-16_ohm_m2": 241, "lowest_plasma_frequency_eV": 0.74, "highest_plasma_frequency_eV": 1.06, "resistivity_times_mean_free_path_along_best_axis_1e-16_ohm_m2": 193, "resistivity_times_mean_free_path_along_worst_axis_1e-16_ohm_m2": 319}, "ground_state": {"method": "r²SCAN", "program": "dft", "energy_above_hull_meV_per_atom": 0, "magnetic_order": "none"}, "notes_on_the_results": {"notes": ["The plasma frequency is 1.06 eV along b, 0.93 at 7° from the normal to the bc plane and 0.74 at 7° from c, with a root mean square of 0.92.", "The resistivity times λ is 193 × 10⁻¹⁶ Ω m² along b, 242 at 12° from the normal to the bc plane and 319 at 12° from c, with a harmonic mean of 241.", "In this method it has few carriers, whose number rests on a slight overlap of the bands, so these figures are only rough.", "The remaining notes are on the crystal's structure and ground state.", "The ground state's bands, in r²SCAN, touch or overlap only slightly, and that functional can close a real gap."]}, "run_times": {"this_property": ["r²SCAN single point with band energies, 8 runs (10 atoms, 448 k-points): from 10 s to 53 s (both of those: bands at 320 k-points) on 16 vCPUs, summing to 3.3 min.", "BoltzTraP2, band interpolation and Boltzmann transport, 3 runs (10 atoms, 2 bands): from 2 s (198 irreducible k-points) to 8 s (1,411 irreducible k-points) on 4 vCPUs (AMD EPYC), summing to 13 s.", "BoltzTraP2, band interpolation and Boltzmann transport (10 atoms, 2 bands, 4,227 irreducible k-points): 38 s on 32 vCPUs (Intel Xeon).", "Together these used 74 vCPU-minutes."]}}